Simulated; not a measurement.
{"formula": "Re2C", "space_group": "P6_3/mmc", "property": "the thermal expansion, the Grüneisen parameter, and the volume and bulk modulus when warm", "method": {"name": "quasi-harmonic phonons, starting from the crystal as relaxed in r²SCAN", "program": "The DFT code; the learned potential PET-OMAD; the learned potential PET-MAD; the learned potential PET-OMat", "settings": {"functional": "r2SCAN", "axes": false}, "run_in": "r²SCAN", "by_quantity": ["bulk modulus: r²SCAN, Reuss's bound at 300 K", "Grüneisen parameter: r²SCAN, quasi-harmonic to first order, at 300 K", "heat capacity: r²SCAN, quasi-harmonic to first order, at constant pressure, with the electrons' part, if any, at 300 K", "linear thermal expansion: r²SCAN, quasi-harmonic to first order, at 300 K; a mean over directions", "mean linear thermal expansion: r²SCAN, quasi-harmonic to first order; a mean over directions"], "in_general": "Phonons at a few wavevectors are calculated with the crystal pulled and pushed, after relaxing it in the chosen functional. Grüneisen's relation gives the expansion, at the volume of 0 K. Further anharmonicity and magnetic disorder are left out. For 50 simple crystals at 300 K, PBEsol and r²SCAN were typically 5–10% off measurement, and one time in ten a quarter off (Adachi, 2009; Corruccini and Gniewek, 1961; others). The DFT code gives the forces and stresses. Our own scripts take the compliance and the phonons by finite differences, and sum over the modes. Learned potentials, on structures that they relaxed, usually guide the choice of wavevectors and swelling.", "caveats": ["Learned potentials only chose its wavevectors and screened its stability.", "This first-order formula was chosen here over the full quasi-harmonic one because it matched measured expansions better, and this crystal may have been among those compared."]}, "structure": {"cell": {"a": 2.846, "c": 9.848}, "sites": [["Re", "4f", "1/3", "2/3", 0.6083], ["C", "2c", "1/3", "2/3", 0.25]], "relaxed_in": "r²SCAN", "starting_structure": "a calculated one from the Materials Project"}, "values": {"mean_linear_thermal_expansion_at_300_K_by_r²SCAN_in_10⁻⁶/K": 4.0, "mean_linear_thermal_expansion_from_300_to_1000_K_by_r²SCAN_in_10⁻⁶/K": 4.7, "mean_Grüneisen_parameter_at_300_K_by_r²SCAN": 1.72, "thermal_pressure_coefficient_at_300_K_by_r²SCAN_in_MPa/K": 4.93, "Reuss_bulk_modulus_at_300_K_by_r²SCAN_in_GPa": "412.0 (and 421.0 at 0 K without vibrations)", "heat_capacity_at_constant_pressure_at_300_K_by_r²SCAN_in_J/(K·mol_of_atoms)": 20.0, "volume_at_300_K_with_vibrations_by_r²SCAN_in_Å³_per_atom": "11.58 (and 11.51 without them)", "mean_linear_thermal_expansion_at_300_K_in_the_full_quasi-harmonic_approximation_by_r²SCAN_in_10⁻⁶/K": 4.0, "share_of_the_positive_part_of_the_expansion_at_300_K_that_modes_with_a_negative_Grüneisen_parameter_cancel_by_r²SCAN_in_%": 0}, "notes_on_the_results": {"notes": ["Thermal expansion, quasi-harmonic to first order, in the DFT code with r²SCAN. The phonons are frozen waves at 4 special wavevectors, in supercells of up to 24 atoms, with the crystal pulled and pushed by up to 0.8%. The wavevectors were chosen by the learned potentials PET-OMAD and PET-MAD, which give 4.1 and 2.3 × 10⁻⁶/K for the mean coefficient, on structures that the potentials relaxed and DFT didn't. In our tests such a set typically missed a denser one's mean coefficient by 1%, and one time in ten by 4%.", "At 300 K the mean linear coefficient is 4.0 × 10⁻⁶/K. The mean coefficient is 1.8 at 100 K, 3.2 at 200 K, 4.3 at 400 K, 4.6 at 500 K, 4.8 at 700 K, 5.0 at 1000 K and 5.0 at 1300 K, and averages 4.7 from 300 to 1000 K. The modes and the stiffness are kept as at 0 K, so a real crystal's coefficient usually rises further when hot.", "At 300 K the coefficient is the mean Grüneisen parameter, 1.72, times the heat capacity, 2.86 J/(K cm³), over three times the bulk modulus, 415.3 GPa by Reuss's bound, all at the volume that zero-point motion gives at 0 K. The first two multiply to the thermal pressure coefficient, by which the pressure rises at fixed volume: 4.93 MPa/K. The full quasi-harmonic approximation, which lets the crystal soften as it swells and here, as a simplification, takes each frequency as a straight line in the strain, gives 4.0 × 10⁻⁶/K, which is no surer.", "The lowest third of the modes, at 157 cm⁻¹ on average and with 99% of their kinetic energy on Re, have a Grüneisen parameter of 1.60, and add 1.5 × 10⁻⁶/K to the mean coefficient. For the middle third (219 cm⁻¹, 99% on Re) those are 1.78 and 1.6, and for the highest (613 cm⁻¹, 98% on C) 1.85 and 0.9. In our test, a finer set of wavevectors typically moved such a parameter by under 0.1, but by up to 0.4, and a frequency by up to 6%. No mode at these wavevectors has a negative Grüneisen parameter.", "Zero-point motion changes the static crystal's volume by +0.36%, and warming to 300 K by a further +0.21%, which makes 11.58 Å³ per atom. That takes the bulk modulus from the static crystal's 421.0 GPa to 412.0. The heat capacity at 300 K is 19.9 J/(K·mol of atoms) at constant volume, and 20.0 at constant pressure. Of each, 0.2 is the electrons'.", "The calculated modes' frequencies follow, in cm⁻¹ at the volume of 0 K, with each one's Grüneisen parameter under an even pressure in brackets. At A, which stands for 6.2% of the zone: 4 × 63 (1.46), 2 × 114 (1.61), 4 × 163 (1.44), 2 × 263 (1.69), 4 × 576 (1.69), 2 × 608 (2.21). At q = (1/4, 0, 1/2), which stands for 37.5% of the zone: 2 × 127 (1.39), 2 × 131 (1.51), 2 × 184 (1.86), 2 × 189 (1.46), 2 × 205 (1.74), 2 × 249 (1.68), 2 × 573 (2.36), 2 × 590 (1.62), 2 × 643 (1.51). At L, which stands for 18.8% of the zone: 2 × 152 (1.47), 2 × 164 (1.78), 2 × 195 (1.87), 2 × 196 (1.65), 2 × 223 (2.25), 2 × 237 (1.71), 2 × 567 (2.40), 2 × 611 (1.57), 2 × 703 (1.39). At q = (1/4, 1/4, 1/2), which stands for 37.5% of the zone: 2 × 161 (1.79), 2 × 183 (1.65), 2 × 193 (1.62), 2 × 216 (2.05), 2 × 217 (1.83), 2 × 238 (1.59), 2 × 551 (2.51), 2 × 636 (1.52), 2 × 676 (1.43). Here q is in the reciprocal axes of the conventional cell.", "In DFT the crystal is stable at the wavevectors that were calculated, near the volume that zero-point motion gives it, and hasn't been tested elsewhere. The electrons are smeared by 0.25 eV, which can hide an instability that comes from states near the Fermi level. The crystal is stable throughout the zone in the learned potentials PET-OMAD, PET-MAD and PET-OMat, on structures that the potentials relaxed and DFT didn't. Left out are defects, melting and other changes of phase, and any anharmonicity beyond the modes' shift with strain."], "on_the_method": {"caveats": ["The wavevectors were chosen by the learned potentials PET-OMAD and PET-MAD, which give 4.1 and 2.3 × 10⁻⁶/K for the mean coefficient, on structures that the potentials relaxed and DFT didn't. In our tests such a set typically missed a denser one's mean coefficient by 1%, and one time in ten by 4%.", "For the middle third (219 cm⁻¹, 99% on Re) those are 1.78 and 1.6, and for the highest (613 cm⁻¹, 98% on C) 1.85 and 0.9. In our test, a finer set of wavevectors typically moved such a parameter by under 0.1, but by up to 0.4, and a frequency by up to 6%."]}}, "run_times": {"this_calculation": ["The learned potential PET-OMAD, relaxation, and quasi-harmonic phonons in supercells (6-atom unit cell): 50 s on 4 vCPUs (AMD EPYC).", "The learned potential PET-MAD, relaxation, and quasi-harmonic phonons in supercells (6-atom unit cell): 62 s on 4 vCPUs (AMD EPYC).", "The learned potential PET-OMat, relaxation, and quasi-harmonic phonons in supercells (6-atom unit cell): 51 s on 4 vCPUs (AMD EPYC).", "r²SCAN single point, 10 runs (6 atoms, 1,445 k-points): 6 to 10 s each on 4 vCPUs (AMD EPYC), summing to 81 s.", "r²SCAN single point, 22 runs: from 9 s (12 atoms, 216 k-points) to 34 s (24 atoms, 108 k-points) on 16 vCPUs, summing to 6.8 min.", "Together these used 2.1 vCPU-hours."]}}